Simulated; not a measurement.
{"formula": "Na4Np3VS8", "space_group": "R-3m", "property": "Mössbauer parameters", "of": {"nucleus": "237Np"}, "method": {"name": "r²SCAN", "program": "dft", "known_error": "In our tests its isomer shifts missed 6 measured ones by 6 mm/s on average, of a range of 92."}, "notes": ["The parameters are for atoms at rest. They are calculated with harder PAW data than usual. Velocities are for the γ ray of 59.54 keV. The coupling is eQVzz, for the ground level's tabulated quadrupole moment Q of +3886 mb (Stone, IAEA, INDC(NDS)-0833, 2021).", "The isomer shift is against NpAl₂, from the density at the nucleus by a straight line that is fitted to the measured shifts of 6 sites. So few sites, of which only one is in a metal, make the known error itself unsure. The one of Np(VI) was missed by 16 mm/s when it was left out of the fit. We haven't compared this nucleus's calculated couplings with measured ones.", "Spin–orbit coupling is left out, which can move the gradients at and beside Np. In our tests it moved some heavy elements' by next to nothing, and Bi's in Bi₂Se₃ by over half.", "The gradients are those of the magnetic state, whose order, uneven filling of the orbitals or slight distortion can give a site a gradient or an asymmetry that the structure's symmetry forbids.", "The remaining notes are on the crystal's structure and ground state.", "A partly filled 5f shell has several states in r²SCAN, and a calculation can end in one that is up to 0.1 eV per atom above the lowest, with another gap and another ranking of the magnetic orders.", "The ground state's moments on neptunium are the spins alone, without the orbital moments that spin–orbit coupling brings. The real moments on neptunium, and their order, may be quite different, or they may vanish.", "Without a U, r²SCAN can turn an insulating sulfide or selenide with moments into a metal, as r²SCAN did GaV₄S₈ in our tests, though most such metals had no gap in HSE06 either.", "r²SCAN can give a metal moments that are too large, or that the real one lacks, and can choose the wrong order."], "caution": "The crystal's structure or ground state is in some doubt; see the notes after the results.", "values": {"sites": {"Np": {"isomer_shift_mm_per_s": 11, "quadrupole_coupling_mm_per_s": null}}}, "structure": {"cell": {"a": 7.895, "c": 19.971}, "sites": [["Na", "3a", 0, 0, 0], ["Na", "9e", 0.5, 0, 0], ["Np", "9d", 0.5, 0, 0.5], ["V", "3b", 0, 0, 0.5], ["S", "6c", 0, 0, 0.2453], ["S", "18h", 0.1607, 0.8393, 0.5751]], "relaxed_in": "r²SCAN", "starting_structure": "a calculated one from the Alexandria database"}, "ground_state": {"method": "r²SCAN", "program": "dft", "energy_above_hull_meV_per_atom": 20, "magnetic_order": "ferrimagnetic", "kind_of_order_is_decided_in_this_method": false}, "notes_on_the_results": {"notes": ["At Np the calculation gives a quadrupole coupling eQVzz of −16.87 mm/s, from Vzz = −8.62 at right angles to c and η = 0.72, with Vzz in 10²¹ V/m².", "No quadrupole coupling is given as a value, since the f shell may be partly filled, and this calculation can't be relied on for which of its orbitals are filled.", "No hyperfine field is given, since at Np it usually comes mostly from the 5f electrons' orbital moment, which needs spin–orbit coupling.", "The remaining notes are on the crystal's structure and ground state.", "The magnetic order is undecided, since the lowest states are too close to rank with confidence.", "The ground state's Fermi level lies about 0.3 eV below a gap of about 0.5 eV, with 1 hole between them for every 16 atoms. r²SCAN puts the filled 5f levels of neptunium too high and the empty ones too low, which can close a gap, and then makes its magnetic order unreliable."]}, "run_times": {"this_property": ["r²SCAN single point with electric field gradients, 2 runs (16 atoms, spin-polarised, 800 eV cutoff): 3.2 min (320 k-points) and 3.8 min (8×8×8 k-mesh) on 16 vCPUs (Intel Xeon)."]}}